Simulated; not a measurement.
{"formula": "CsScF4", "space_group": "Cmcm", "property": "spin–orbit splittings at the band edges", "method": {"name": "r²SCAN with spin–orbit coupling", "program": "dft", "known_error": "In our tests on 11 semiconductors with no atom heavier than tellurium, r²SCAN's split-off energies were typically 5% under the measured ones (in Carrier and Wei, arXiv:cond-mat/0403409), while its gaps are usually too narrow, and its spin splittings have had only one test against measurement (Sakano et al., arXiv:1205.3005)."}, "notes": ["The bands, and so the gap, were made self-consistent with spin–orbit coupling, with no atom moved.", "The crystal has an inversion, which with time reversal keeps every level twofold, so no band's spins are split.", "Coordinates of k are in the reciprocal axes of the conventional cell.", "The remaining notes are on the crystal's structure and ground state.", "The gap of a halide in r²SCAN is typically 25 to 35% too narrow, by our tests."], "caution": "The crystal's structure or ground state is in some doubt; see the notes after the results.", "structure": {"cell": {"a": 4.115, "b": 13.929, "c": 8.119}, "sites": [["Cs", "4c", 0, 0.2714, 0.25], ["Sc", "4a", 0, 0, 0], ["F", "4b", 0, 0.5, 0], ["F", "4c", 0, 0.0231, 0.25], ["F", "8f", 0, 0.14, 0.537]], "relaxed_in": "r²SCAN", "starting_structure": "a calculated one, made by putting other elements into a structure from the Materials Project or the Crystallography Open Database and relaxing it with the learned potential PET-OMat"}, "values": {"r²SCAN_gap_without_the_coupling_eV": 6.68, "r²SCAN_gap_with_the_coupling_eV": 6.66, "valence_top_at": "near k = (0.47, 0, 0)", "conduction_bottom_at": "near k = (0, 0.83, 0)", "valence_spin_splitting_meV": 0, "valence_spin_splitting_coefficient_α_eV_Å": 0, "conduction_spin_splitting_meV": 0, "conduction_spin_splitting_coefficient_α_eV_Å": 0}, "ground_state": {"method": "r²SCAN", "program": "dft", "energy_above_hull_meV_per_atom": 9, "magnetic_order": "none"}, "notes_on_the_results": {"notes": ["Without the coupling, neither edge is a threefold level that lies clear of the other bands, so no split-off energy is given.", "The remaining notes are on the crystal's structure and ground state.", "The crystal lies 9 meV per atom above another structure of this formula, one built by analogy with a form of CsVF₄, in space group Pmmn."]}, "run_times": {"this_property": ["r²SCAN+SOC single point with band energies (12 atoms, 48 k-points, with a search for the band edges over many further k-points): 8 s on 16 vCPUs (AMD EPYC)."]}}